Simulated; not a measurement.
{"formula": "LiSi2B", "space_group": "P4_2/nmc", "property": "electronic permittivity and Born charges", "method": {"name": "HSE06 perturbation theory, with the ions held, on the structure from r²SCAN", "program": "dft", "known_error": "In our tests of HSE06 on 19 crystals without moments, the electronic permittivity was typically 2% from the measured one, and at worst 35% too low."}, "notes": ["The indices and the reflectance, at normal incidence, hold well below the gap and above the vibrations, and the polarisability is by Clausius and Mossotti's relation. A single permittivity is a mean over directions, and the single index and the reflectance follow from the mean electronic permittivity. The principal indices are listed lowest first, and the birefringence is their spread.", "Tensors have x along a and y in the plane of a and b, and a Born tensor is that of the atom at its site's listed position, with a row for each direction of the field. An element's sites are numbered in the structure's order.", "The structure's stability wasn't tested in HSE06.", "The remaining notes are on the crystal's structure and ground state.", "The gap in r²SCAN is typically 20 to 30% too narrow, by our tests."], "caution": "Some of these results are doubtful; see the notes after them.", "values": {"electronic_permittivity": 13.7, "refractive_index": 3.71, "principal_refractive_indices": [3.631, 3.631, 3.855], "birefringence": 0.224, "reflectance_below_the_gap": 0.331, "electronic_polarisability_Å3_per_formula_unit": 9.92, "electronic_permittivity_tensor": [[13.2, 0, 0], [0, 13.2, 0], [0, 0, 14.9]], "born_charges_e": [{"site": "Li", "mean": 1.39, "tensor": [[1.62, 0, 0], [0, 1.09, -0.1], [0, -0.29, 1.47]]}, {"site": "Si1", "mean": 0.48, "tensor": [[1.08, 0, 0], [0, -0.05, -0.52], [0, -0.04, 0.41]]}, {"site": "Si2", "mean": 0.31, "tensor": [[0.26, 0, 0], [0, 0.11, 0.35], [0, 0.4, 0.57]]}, {"site": "B", "mean": -2.19, "tensor": [[-2.05, -0.05, -0.08], [-0.05, -2.05, -0.08], [-0.14, -0.14, -2.45]]}]}, "structure": {"origin_choice": 2, "cell": {"a": 6.821, "c": 8.825}, "sites": [["Li", "8g", 0.25, 0.5037, 0.077], ["Si", "8g", 0.25, 0.0692, 0.3639], ["Si", "8g", 0.25, 0.5668, 0.6203], ["B", "8f", 0.5083, 0.4917, 0.25]], "relaxed_in": "r²SCAN", "starting_structure": "a calculated one from the Materials Project"}, "ground_state": {"method": "r²SCAN", "program": "dft", "energy_above_hull_meV_per_atom": 5, "magnetic_order": "none"}, "notes_on_the_results": {"notes": ["Where the gap without exact exchange is narrow or closed, as it is here, HSE06's electronic permittivity can be far off."]}, "run_times": {"this_property": ["HSE06 single point (32 atoms, 36 k-points): 25 s on 16 vCPUs (Intel Xeon).", "HSE06 DFPT permittivity and Born charges with their ground state (32 atoms, 36 k-points, further k-points of its own for the field's response): 66 s on 32 vCPUs (AMD EPYC).", "Together these used 42 vCPU-minutes."]}}